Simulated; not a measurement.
{"molecule": "Hf(NH2)2", "what": "How diamidohafnium ionises, takes up an electron and breaks into ions, in the gas", "formula": "H4HfN2", "ligands": {"NH2": "amido"}, "about": "Each species is calculated as one molecule in vacuum, in its lowest form found. Molecules are chosen to fill series, and some have never been made.", "series": ["The ions of M(NH2)2, in the gas", "The ions of Hf(NH2)X, in the gas", "The ions of HfX2, in the gas", "The ions of HfCpₙ(NH2)2, in the gas", "The ions of HfCp₂₋ₙ(NH2)ₙ, in the gas", "The ions of HfF₂₋ₙ(NH2)ₙ, in the gas", "The ions of HfClₙ(NH2)2, in the gas", "The ions of HfCl₂₋ₙ(NH2)ₙ, in the gas", "The ions of Hf(NH2)ₙ, in the gas", "The ions of Hf(NH2)2(NMe2)ₙ, in the gas", "The ions of Hf(NH2)₂₋ₙ(NMe2)ₙ, in the gas", "Ions by the loss of NH2 from M(NH2)2, in the gas", "Ions by the loss of NH2 from Hf(NH2)X, in the gas", "Ions by the loss of X from Hf(NH2)X, in the gas", "Ions by the loss of X from HfX2, in the gas", "Ions by the loss of NH2 from HfCpₙ(NH2)2, in the gas", "Ions by the loss of NH2 from HfClₙ(NH2)2, in the gas", "Ions by the loss of NH2 from Hf(NH2)ₙ, in the gas", "Ions by the loss of NH2 from Hf(NH2)2(NMe2)ₙ, in the gas"], "method": {"program": "PySCF 2.15.1, with density fitting. Our own code converges most of its orbitals, by direct minimisation, moves the atoms, and does some of its sums in a faster order.", "structures": "Relaxed in ωB97X-D3(BJ) and def2-TZVP (def2-SVP on C and H past 12 atoms), with core potentials beyond Kr, and with diffuse s and p functions for an anion. Differences of its forces gave the harmonic vibrations. Hirshfeld's charges and spins rest on spherical, spin-restricted Hartree–Fock atoms in their ground configurations, with fractional fillings.", "search": "A neutral's shapes, conformers and spins were searched with the learned potential OrbMol-v2, and then with DFT. Each ion was relaxed in its likely spins, first in def2-SVP, from the neutral's structure, from forms that the potential proposed and, with up to 8 atoms, from stretched and bent ones. It's the lowest form that any start reached, even if its bonds changed. Other isomers weren't searched for, and may lie lower.", "energies": "Differences of single points on those structures, with all electrons and scalar relativity (X2C), in x2c-TZVPPall with diffuse s, p and d functions (on H, x2c-TZVPall with a diffuse s). Each electronic state is the lowest found in ωB97X-D3(BJ), and the other methods start from it. Open shells are unrestricted, and so is a singlet where that was found to lower it. The main method is ωB97M-V, whose VV10 term is added after convergence, and B2GP-PLYP is a double hybrid. Each species has the spin that is lowest in ωB97M-V, unless all three other functionals put another lower. PBE0, and r²SCAN more so, tend to spread a hole or an extra electron too widely, which makes such ions too stable. An anion counts only if it holds its electron, in ωB97M-V and at its own structure, since the energy of one that doesn't depends on the basis.", "CCSD(T)": "On BHandHLYP's determinant of the same state, in x2c-QZVPPall with diffuse s to f functions (on H, x2c-TZVPPall with diffuse s and p). The empty orbitals are cut to the natural ones with fillings over about 10⁻⁴, and MP2 adds the rest. The valence is correlated, with the outer core of groups 1 to 12 and the filled d shell of groups 13 and 14. It isn't extrapolated to a complete basis.", "shared_terms": "Every method's value includes the same spin–orbit shift, from two-component X2C with Boettger's screening, in a split-valence basis, with 30% exact and 70% non-collinear Slater exchange, whose spin part is scaled where a transition metal's spin would otherwise change. In tests that scaling itself lowered a state by up to 0.14 eV (2% of an ionisation energy), and which states had it isn't recorded. The shift can also miss much of a degenerate level's lowering, which matters most in small radicals of heavy metals. Adiabatic values and thresholds are for 0 K, with the same unscaled zero-point energies. Vertical ones have none. An affinity is positive where the anion lies below the neutral.", "neutrals_whose_search_was_refined_in_PBE0-D3(BJ)_in_dft": ["NH2"]}, "checks_against_measurements": ["On 24 measured vertical ionisation energies of transition metals' compounds (d⁰ and d¹⁰ halides and oxides, metallocenes and two carbonyls), ωB97M-V is off by a mean of 0.22 eV (2.3%), which passes the limit of 5% that was set beforehand, as do its trends. It had no case like this one, so this counts as unchecked.", "On 23 measured adiabatic ionisation energies of transition metals' compounds (small oxides, carbonyls, Cp compounds and three monofluorides), ωB97M-V is off by a mean of 0.22 eV (2.9%), which passes the limit of 5% that was set beforehand, as do its trends. It had no case like this one, so this counts as unchecked.", "On 36 measured adiabatic electron affinities of transition metals' compounds (mostly oxides and carbonyls, with only two halides), ωB97M-V is off by a mean of 0.20 eV (9.8%), which passes the limit of 12% that was set beforehand, as do its trends. It had no case like this one, so this counts as unchecked.", "On 14 measured vertical detachment energies (two thirds of them of metal halides' closed-shell anions), ωB97M-V is off by a mean of 0.13 eV (2.7%), but that is too few to judge. It gave no value for 1 more. Its mean signed error is -2.0%, and its largest is 0.22 eV. Its differences between related molecules are 17% off, and 5 of the 5 that are clearly not zero have the right sign. The other methods' mean errors are PBE0-D3(BJ) 11.1% on 14, r²SCAN-D4 15.0% on 14, B2GP-PLYP-D3(BJ) 5.4% on 14, CCSD(T) 1.2% on 14.", "On 16 measured thresholds of dissociative ionisation (of halomethanes, three hydrides and three carbonyls), ωB97M-V is off by a mean of 0.25 eV (2.1%), which passes the limit of 3% that was set beforehand, as do its trends. It had no case like this one, so this counts as unchecked.", "Vertical affinities and the other thresholds have no check of their own."], "check_of_the_search": "120 of these molecules, of up to 25 atoms, were drawn at random and calculated again from other starts, with twice the search. Of 63 main-group ones, 59 kept their ionisation energies and adiabatic affinity within 0.05 eV (about 0.5% of an ionisation energy), and in 1 a value changed by over 0.2 eV or only one search found the ion. Of 57 with a transition metal, 54 kept their ionisation energies and adiabatic affinity within 0.05 eV (about 0.5% of an ionisation energy), and in none a value changed by over 0.2 eV or only one search found the ion.", "check_in_a_second_code": "Psi4 1.11 repeated ωB97M-V's single points for 56 small molecules drawn at random, from its own first guess and with no search for the electronic state. Of 99 adiabatic ionisation energies and affinities, 88 agree within 0.02 eV (about 0.2% of an ionisation energy, or 1% of an affinity), and 9 differ by over 0.1 eV. In 8 of those Psi4's total energies are the higher, as they would be if it stopped in a higher state. The median difference is 0.3 meV. ", "doubts": ["Some of these results are doubtful; see the notes after them."], "ionisation": {"vertical_ionisation_energy": {"eV": {"ωB97M-V": 6.63, "PBE0-D3(BJ)": 6.4, "r²SCAN-D4": 6.26, "B2GP-PLYP-D3(BJ)": 6.5, "CCSD(T)": 6.69}, "agreement": "They agree on its sign, and span 0.43 eV (6% of ωB97M-V's).", "of_which_eV": {"spin–orbit": 0.0}}, "adiabatic_ionisation_energy": {"eV": {"ωB97M-V": 6.36, "PBE0-D3(BJ)": 6.1, "r²SCAN-D4": 5.88, "B2GP-PLYP-D3(BJ)": 6.26, "CCSD(T)": 6.47}, "agreement": "They agree on its sign, and span 0.59 eV (9% of ωB97M-V's).", "of_which_eV": {"zero-point": 0.02, "spin–orbit": -0.02}}, "the_ion's_relaxation_from_the_neutral's_structure_in_ωB97M-V_eV": -0.26, "the_orbital_that_is_emptied_in_ωB97M-V": {"percent_on": {"Hf 6s": 63, "Hf 5d": 28, "beyond the free atoms' filled and partly filled shells": 5}, "rms_radius_Å": 1.9, "without_that_electron_it_is_a": "doublet"}}, "attachment": {"adiabatic_electron_affinity": {"eV": {"ωB97M-V": 0.05, "PBE0-D3(BJ)": 0.21, "r²SCAN-D4": 0.43, "B2GP-PLYP-D3(BJ)": 0.08, "CCSD(T)": 0.11}, "agreement": "They leave its sign open, as one is within 0.05 eV of zero, and span 0.38 eV.", "of_which_eV": {"zero-point": 0.06, "spin–orbit": 0.08}}, "anion's_vertical_detachment_energy": {"eV": {"ωB97M-V": 0.14, "PBE0-D3(BJ)": 0.35, "r²SCAN-D4": 0.57, "B2GP-PLYP-D3(BJ)": 0.18, "CCSD(T)": 0.18}, "agreement": "They agree on its sign, and span 0.43 eV (307% of ωB97M-V's).", "of_which_eV": {"spin–orbit": 0.1}}, "the_extra_electron's_orbital_in_the_relaxed_anion_in_ωB97M-V": {"percent_on": {"Hf 5d": 91, "beyond the free atoms' filled and partly filled shells": 8}, "rms_radius_Å": 1.8, "without_that_electron_it_is_a": "singlet"}, "notes": ["At the neutral's structure, Hf(NH2)2⁻ isn't bound in these calculations, so no vertical affinity is given."]}, "breaking": {"a_threshold_is": "The least energy that an electron has to bring, for two parts at rest in their lowest forms. An ion can appear later than that, since no barrier or rate of breaking is calculated, and attachment happens only at the molecule's resonances, which aren't calculated either. A negative threshold means that the step gives out energy. To break a bond into neutrals or an ion pair, an electron usually has to excite the molecule first, which can take several eV more than the energy given. Only the breaks that are listed were calculated, and another, such as one within a ligand or the loss of H2 or HX, may need less.", "breaks": [{"parts": [{"species": "Hf(NH2)", "name": "amidohafnium", "spins": {"Hf(NH2)": "doublet", "Hf(NH2)⁺": "singlet"}, "in_ωB97M-V_eV": {"adiabatic ionisation energy": 6.25}, "notes": ["The lowest form found of Hf(NH2)⁻ doesn't hold its electron in ωB97M-V."]}, {"species": "NH2", "name": "amino radical", "spins": {"NH2": "doublet", "NH2⁺": "triplet", "NH2⁻": "singlet"}, "in_ωB97M-V_eV": {"adiabatic ionisation energy": 11.11, "adiabatic electron affinity": 0.67}}], "thresholds": [{"bond dissociation energy at 0 K": "Hf(NH2)2 → Hf(NH2) + NH2", "eV": {"ωB97M-V": 4.42, "PBE0-D3(BJ)": 4.35, "r²SCAN-D4": 4.18, "B2GP-PLYP-D3(BJ)": 4.48, "CCSD(T)": 4.47}, "agreement": "They agree on its sign, and span 0.30 eV (7% of ωB97M-V's).", "of_which_eV": {"zero-point": -0.16, "spin–orbit": -0.16}}, {"dissociative ionisation": "e⁻ + Hf(NH2)2 → Hf(NH2)⁺ + NH2 + 2 e⁻", "eV": {"ωB97M-V": 10.67, "PBE0-D3(BJ)": 10.6, "r²SCAN-D4": 10.39, "B2GP-PLYP-D3(BJ)": 10.75, "CCSD(T)": 10.79}, "agreement": "They agree on its sign, and span 0.40 eV (4% of ωB97M-V's).", "of_which_eV": {"zero-point": -0.14, "spin–orbit": -0.05}, "dissociation_energy_of_Hf(NH2)2⁺_into_these_in_ωB97M-V_eV": 4.31}, {"dissociative ionisation": "e⁻ + Hf(NH2)2 → Hf(NH2) + NH2⁺ + 2 e⁻", "eV": {"ωB97M-V": 15.53, "PBE0-D3(BJ)": 15.44, "r²SCAN-D4": 15.26, "B2GP-PLYP-D3(BJ)": 15.56, "CCSD(T)": 15.6}, "agreement": "They agree on its sign, and span 0.34 eV (2% of ωB97M-V's).", "of_which_eV": {"zero-point": -0.22, "spin–orbit": -0.16}, "dissociation_energy_of_Hf(NH2)2⁺_into_these_in_ωB97M-V_eV": 9.17}, {"dissociative attachment": "e⁻ + Hf(NH2)2 → Hf(NH2) + NH2⁻", "eV": {"ωB97M-V": 3.75, "PBE0-D3(BJ)": 3.81, "r²SCAN-D4": 3.64, "B2GP-PLYP-D3(BJ)": 3.83, "CCSD(T)": 3.75}, "agreement": "They agree on its sign, and span 0.19 eV (5% of ωB97M-V's).", "of_which_eV": {"zero-point": -0.17, "spin–orbit": -0.16}, "dissociation_energy_of_Hf(NH2)2⁻_into_these_in_ωB97M-V_eV": 3.8}, {"ion pair": "e⁻ + Hf(NH2)2 → Hf(NH2)⁺ + NH2⁻ + e⁻", "eV": {"ωB97M-V": 10.0, "PBE0-D3(BJ)": 10.06, "r²SCAN-D4": 9.85, "B2GP-PLYP-D3(BJ)": 10.1, "CCSD(T)": 10.07}, "agreement": "They agree on its sign, and span 0.25 eV (2% of ωB97M-V's).", "of_which_eV": {"zero-point": -0.15, "spin–orbit": -0.05}}]}], "notes": ["In ωB97M-V the lowest dissociative ionisation here is e⁻ + Hf(NH2)2 → Hf(NH2)⁺ + NH2 + 2 e⁻, at 10.67 eV. It's the lowest in the other methods too."]}, "structures": [{"species": "Hf(NH2)2", "spin": "singlet", "spins_relaxed": ["singlet", "triplet"], "starts_relaxed": {"by the learned potential": 66, "by DFT": 10}, "in_ωB97X-D3(BJ)": {"parts": [{"part": "Hf", "count": 1, "Hirshfeld_charge_e": 0.36}, {"part": "NH2", "count": 2, "distances_Å": {"Hf–N": 2.005}, "Hirshfeld_charge_e": -0.18}], "angles_degrees": {"N–Hf–N": [132]}, "zero_point_energy_eV": 1.307, "harmonic_wavenumbers_cm⁻¹": "122 179 238 377 449 487 494 637 677 1550 1551 3501 3503 3657 3658", "atoms_Å": "Hf 0.000 0.000 0.000; N 1.643 -0.253 1.122; H 2.526 -0.384 0.631; H 1.819 -0.283 2.115; N -1.926 0.280 0.482; H -2.585 0.400 -0.286; H -2.432 0.342 1.353"}}, {"species": "Hf(NH2)2⁺", "spin": "doublet", "⟨S²⟩_in_ωB97M-V": 0.75, "starts_relaxed": {"by the learned potential": 22, "by DFT": 5}, "in_ωB97X-D3(BJ)": {"parts": [{"part": "Hf", "count": 1, "Hirshfeld_charge_e": 1.04, "Hirshfeld_spin": 0.97}, {"part": "NH2", "count": 2, "distances_Å": {"Hf–N": 1.955}, "Hirshfeld_charge_e": -0.02, "Hirshfeld_spin": 0.02}], "angles_degrees": {"N–Hf–N": [110]}, "zero_point_energy_eV": 1.327, "harmonic_wavenumbers_cm⁻¹": "60 142 194 453 530 606 617 701 727 1550 1558 3523 3529 3608 3609", "atoms_Å": "Hf 0.000 0.000 0.000; N 1.416 -0.296 1.314; H 2.405 -0.415 1.108; H 1.292 -0.353 2.320; N -1.732 0.159 0.892; H -2.625 0.320 0.434; H -1.894 0.097 1.892"}}, {"species": "Hf(NH2)2⁻", "spin": "doublet", "⟨S²⟩_in_ωB97M-V": 0.76, "spins_relaxed": ["doublet", "quartet"], "starts_relaxed": {"by the learned potential": 44, "by DFT": 7}, "in_ωB97X-D3(BJ)": {"parts": [{"part": "Hf", "count": 1, "Hirshfeld_charge_e": -0.32, "Hirshfeld_spin": 0.99}, {"part": "NH2", "count": 2, "distances_Å": {"Hf–N": 2.073}, "Hirshfeld_charge_e": -0.34, "Hirshfeld_spin": 0.0}], "angles_degrees": {"N–Hf–N": [137]}, "zero_point_energy_eV": 1.247, "harmonic_wavenumbers_cm⁻¹": "94 105 187 303 312 329 373 546 583 1526 1530 3466 3470 3647 3648", "atoms_Å": "Hf 0.000 0.000 0.000; N 1.748 -0.276 1.080; H 2.596 -0.388 0.524; H 1.993 -0.331 2.057; N -2.012 0.282 0.411; H -2.620 0.391 -0.401; H -2.575 0.343 1.246"}}], "notes_on_the_results": {"doubts": ["In ωB97M-V, Hf(NH2)⁺ is a mixture of spins (⟨S²⟩ is 0.18, against 0.00 for a pure singlet), and no energy is corrected for that.", "Hf(NH2)2⁻ holds its electron so weakly that more diffuse functions might bind it markedly more."]}, "run_times": ["search over shapes, conformers and spins, with the learned potential OrbMol-v2, 2 runs (4 to 7 atoms): 16 to 32 s each on 4 vCPUs (AMD EPYC).", "ωB97X-D3(BJ) relaxations of a neutral species, with its vibrations, and its single points in four functionals and with spin–orbit coupling, and its ions at that structure, its Hartree–Fock orbitals and its dipole in small fields, in PySCF, 3 runs (3 to 7 atoms): 36 to 887 s each on 4 vCPUs (AMD EPYC).", "CCSD(T) in a quadruple-zeta basis, in PySCF, 3 runs (7 atoms): 160 to 540 s each on 8 vCPUs (AMD EPYC).", "search over the ions' shapes, conformers and spins, with the learned potential OrbMol-v2, 3 runs (3 to 7 atoms): 16 to 38 s each on 4 vCPUs (AMD EPYC).", "ωB97X-D3(BJ) relaxations of a cation, with its vibrations, and its single points in four functionals and with spin–orbit coupling, in PySCF, 3 runs (3 to 7 atoms): 22 to 403 s each on 4 vCPUs (AMD EPYC, Intel Xeon).", "ωB97X-D3(BJ) relaxations of an anion, with its vibrations, and its single points in four functionals and with spin–orbit coupling, in PySCF, 2 runs (3 to 7 atoms): 26 to 644 s each on 4 vCPUs (AMD EPYC).", "CCSD(T) in a quadruple-zeta basis, in PySCF, 5 runs (3 to 4 atoms): 9 to 152 s each on 4 vCPUs (AMD EPYC, Intel Xeon).", "ωB97X-D3(BJ) relaxations of an anion, in PySCF (4 atoms): 341 s on 4 vCPUs (Intel Xeon).", "a repeat of a neutral's Hartree–Fock orbitals, in PySCF (7 atoms): 12 s on 16 vCPUs (AMD EPYC)."]}